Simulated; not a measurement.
{"formula": "Gd2O3", "space_group": "Ia-3", "property": "formation and cohesive energy", "units": {"formation energy": "eV per atom", "cohesive energy": "eV per atom"}, "notes": ["The measured volume is a single paper's, mostly at room temperature, and other papers' can differ from it by 1 or 2%.", "These energies are for 0 K, without zero-point motion, and without spin–orbit coupling unless their method names it.", "The starting structure is a measured one from the Crystallography Open Database, with 40 atoms in the primitive cell.", "Each ground state has the lowest of a few collinear magnetic orders, which needn't be the real crystal's.", "A method without structure_from relaxed the crystal itself. Its time sums all of its runs on this crystal, with any search of magnetic orders. A method with structure_from starts from that ground state, whose runs its time leaves out, and so does one with relaxed_again_from, which then relaxes the crystal by its own method. Runs on elements and free atoms, which many crystals share, are mostly left out too. Machines differ, so like runs' times can differ severalfold. K-points are counted before symmetry."], "calculated": {"the local density approximation": [{"method": "LDA", "program": "our DFT code", "notes": ["Its PAW files were made for PBE, and in tests two programs' LDA formation energies typically differed by 0.01 eV per atom, and by 0.02 in oxides."], "values": {"formation energy": -3.799}, "volume_above_measured_percent": -5.2, "magnetic_order": "ferrimagnetic", "vCPU_hours": 7.0, "longest_run": "Our DFT code, LDA single point with band energies (40 atoms, 4×4×4 k-mesh, bands at 65 k-points, spin-polarised): 2.9 min on 16 vCPUs (Intel Xeon)", "notes_on_the_results": {"notes": ["Its formation energy is from hcp Gd (space group P6_3/mmc, antiferromagnetic in LDA, unlike the real metal) and O₂ molecules."]}}], "GGAs": [{"method": "BLYP", "program": "our DFT code", "values": {"formation energy": -3.63}, "volume_above_measured_percent": 4.3, "magnetic_order": "ferrimagnetic, undecided", "vCPU_hours": 6.7, "longest_run": "Our DFT code, BLYP single point with band energies (40 atoms, 4×4×4 k-mesh, bands at 65 k-points, spin-polarised): 2.2 min on 16 vCPUs (AMD EPYC)", "notes_on_the_results": {"notes": ["Its formation energy is from hcp Gd (space group P6_3/mmc, antiferromagnetic in BLYP, unlike the real metal) and O₂ molecules."]}}, {"method": "PBE", "program": "VASP 6.6.1", "values": {"formation energy": -3.464}, "volume_above_measured_percent": 1.3, "magnetic_order": "ferrimagnetic", "notes_on_the_results": {"notes": ["Its formation energy is from hcp Gd (space group P6_3/mmc, antiferromagnetic in PBE, unlike the real metal) and O₂ molecules."]}}, {"method": "PBE", "program": "our DFT code", "values": {"formation energy": -3.461}, "volume_above_measured_percent": 1.2, "magnetic_order": "ferrimagnetic, undecided", "vCPU_hours": 5.9, "longest_run": "Our DFT code, PBE single point (40 atoms, 3×3×3 k-mesh, spin-polarised, light settings): 89 s on 16 vCPUs (Intel Xeon)", "notes_on_the_results": {"notes": ["Its formation energy is from hcp Gd (space group P6_3/mmc, antiferromagnetic in PBE, unlike the real metal) and O₂ molecules."]}}, {"method": "PBEsol", "program": "our DFT code", "values": {"formation energy": -3.538}, "volume_above_measured_percent": -2.5, "magnetic_order": "ferrimagnetic, undecided", "vCPU_hours": 6.9, "longest_run": "Our DFT code, PBEsol single point (40 atoms, 3×3×3 k-mesh, spin-polarised, light settings): 2.2 min on 4 vCPUs (Intel Xeon)", "notes_on_the_results": {"notes": ["Its formation energy is from hcp Gd (space group P6_3/mmc, antiferromagnetic in PBEsol, unlike the real metal) and O₂ molecules."]}}, {"method": "PBEsol", "program": "VASP 6.6.1", "values": {"formation energy": -3.545}, "volume_above_measured_percent": -2.4, "magnetic_order": "ferrimagnetic", "notes_on_the_results": {"notes": ["Its formation energy is from hcp Gd (space group P6_3/mmc, antiferromagnetic in PBEsol, unlike the real metal) and O₂ molecules."]}}, {"method": "revPBE", "program": "our DFT code", "values": {"formation energy": -3.315}, "volume_above_measured_percent": 3.1, "magnetic_order": "ferrimagnetic, undecided", "vCPU_hours": 6.8, "longest_run": "Our DFT code, revPBE single point (40 atoms, 3×3×3 k-mesh, spin-polarised, light settings): 1.9 min on 16 vCPUs (AMD EPYC)"}, {"method": "RPBE", "program": "our DFT code", "values": {"formation energy": -3.303}, "volume_above_measured_percent": 3.9, "magnetic_order": "ferrimagnetic, undecided", "vCPU_hours": 7.6, "longest_run": "Our DFT code, RPBE single point with band energies (40 atoms, 4×4×4 k-mesh, bands at 65 k-points, spin-polarised): 3.5 min on 16 vCPUs (AMD EPYC)"}], "GGAs with dispersion forces": [{"method": "BEEF-vdW", "program": "VASP 6.6.1", "values": {"formation energy": -3.511}, "volume_above_measured_percent": 3.1, "magnetic_order": "ferrimagnetic", "notes_on_the_results": {"notes": ["Its formation energy is from hcp Gd (space group P6_3/mmc, antiferromagnetic in BEEF-vdW, unlike the real metal) and O₂ molecules."]}}, {"method": "optB86b-vdW", "program": "VASP 6.6.1", "values": {"formation energy": -3.655}, "volume_above_measured_percent": -0.6, "magnetic_order": "ferrimagnetic", "notes_on_the_results": {"notes": ["Its formation energy is from hcp Gd (space group P6_3/mmc, antiferromagnetic in optB86b-vdW, unlike the real metal) and O₂ molecules."]}}, {"method": "optB88-vdW", "program": "VASP 6.6.1", "values": {"formation energy": -3.748}, "volume_above_measured_percent": 0.4, "magnetic_order": "ferrimagnetic", "notes_on_the_results": {"notes": ["Its formation energy is from hcp Gd (space group P6_3/mmc, antiferromagnetic in optB88-vdW, unlike the real metal) and O₂ molecules."]}}, {"method": "PBE+D3", "program": "our DFT code", "values": {"formation energy": -3.532}, "volume_above_measured_percent": -0.9, "magnetic_order": "ferrimagnetic, undecided", "vCPU_hours": 6.4, "longest_run": "Our DFT code, PBE+D3 single point (40 atoms, 3×3×3 k-mesh, spin-polarised, light settings): 1.7 min on 16 vCPUs (AMD EPYC)", "notes_on_the_results": {"notes": ["Its formation energy is from hcp Gd (space group P6_3/mmc, antiferromagnetic in PBE+D3, unlike the real metal) and O₂ molecules."]}}, {"method": "rev-vdW-DF2", "program": "VASP 6.6.1", "values": {"formation energy": -3.646}, "volume_above_measured_percent": -0.3, "magnetic_order": "ferrimagnetic", "notes_on_the_results": {"notes": ["Its formation energy is from hcp Gd (space group P6_3/mmc, antiferromagnetic in rev-vdW-DF2, unlike the real metal) and O₂ molecules."]}}, {"method": "revPBE+D3", "program": "our DFT code", "values": {"formation energy": -3.458}, "volume_above_measured_percent": -0.8, "magnetic_order": "ferrimagnetic, undecided", "vCPU_hours": 6.3, "longest_run": "Our DFT code, revPBE+D3 single point with band energies (40 atoms, 4×4×4 k-mesh, bands at 65 k-points, spin-polarised): 1.8 min on 16 vCPUs (AMD EPYC)", "notes_on_the_results": {"notes": ["Its formation energy is from hcp Gd (space group P6_3/mmc, antiferromagnetic in revPBE+D3, unlike the real metal) and O₂ molecules."]}}, {"method": "rVV10", "program": "VASP 6.6.1", "values": {"formation energy": -3.675}, "volume_above_measured_percent": 2.2, "magnetic_order": "ferrimagnetic", "notes_on_the_results": {"notes": ["Its formation energy is from hcp Gd (space group P6_3/mmc, antiferromagnetic in rVV10, unlike the real metal) and O₂ molecules."]}}, {"method": "vdW-DF-cx", "program": "VASP 6.6.1", "values": {"formation energy": -3.595}, "volume_above_measured_percent": -1.5, "magnetic_order": "ferrimagnetic", "notes_on_the_results": {"notes": ["Its formation energy is from hcp Gd (space group P6_3/mmc, antiferromagnetic in vdW-DF-cx, unlike the real metal) and O₂ molecules."]}}, {"method": "vdW-DF2", "program": "VASP 6.6.1", "values": {"formation energy": -3.823}, "volume_above_measured_percent": 6.6, "magnetic_order": "ferrimagnetic", "notes_on_the_results": {"notes": ["Its formation energy is from hcp Gd (space group P6_3/mmc, antiferromagnetic in vdW-DF2, unlike the real metal) and O₂ molecules."]}}, {"method": "vdW-DF3-opt2", "program": "VASP 6.6.1", "values": {"formation energy": -3.678}, "volume_above_measured_percent": -0.7, "magnetic_order": "ferrimagnetic", "notes_on_the_results": {"notes": ["Its formation energy is from hcp Gd (space group P6_3/mmc, antiferromagnetic in vdW-DF3-opt2, unlike the real metal) and O₂ molecules."]}}], "meta-GGAs": [{"method": "LAK", "program": "VASP 6.6.1", "values": {"formation energy": -3.708}, "volume_above_measured_percent": 2.6, "magnetic_order": "ferrimagnetic"}, {"method": "r²SCAN", "program": "our DFT code", "values": {"formation energy": -3.722, "cohesive energy": 7.03}, "volume_above_measured_percent": -0.3, "magnetic_order": "ferrimagnetic, undecided", "vCPU_hours": 6.4, "longest_run": "Our DFT code, r²SCAN single point (40 atoms, 3×3×3 k-mesh, spin-polarised, light settings): 2.6 min on 16 vCPUs (Intel Xeon)"}, {"method": "r²SCAN", "program": "VASP 6.6.1", "values": {"formation energy": -3.735, "cohesive energy": 7.03}, "volume_above_measured_percent": -0.3, "magnetic_order": "ferrimagnetic"}, {"method": "r²SCAN+D3", "program": "our DFT code", "values": {"formation energy": -3.762}, "volume_above_measured_percent": -1.2, "magnetic_order": "ferrimagnetic, undecided", "vCPU_hours": 8.3, "longest_run": "Our DFT code, r²SCAN+D3 single point (40 atoms, 4×4×4 k-mesh, spin-polarised): 3.6 min on 16 vCPUs (Intel Xeon)"}, {"method": "r²SCAN+D4", "program": "our DFT code", "values": {"formation energy": -3.775}, "volume_above_measured_percent": -1.0, "magnetic_order": "ferrimagnetic, undecided", "vCPU_hours": 7.5, "longest_run": "Our DFT code, r²SCAN+D4 single point (40 atoms, 3×3×3 k-mesh, spin-polarised, light settings): 2.1 min on 16 vCPUs (Intel Xeon)"}, {"method": "r²SCAN+rVV10", "program": "our DFT code", "values": {"formation energy": -3.772, "cohesive energy": 7.2}, "volume_above_measured_percent": -1.2, "magnetic_order": "ferrimagnetic, undecided", "vCPU_hours": 8.6, "longest_run": "Our DFT code, r²SCAN+rVV10 single point (40 atoms, 3×3×3 k-mesh, spin-polarised, light settings): 2.6 min on 16 vCPUs (Intel Xeon)"}], "hybrid functionals": [{"method": "B3LYP", "program": "our DFT code", "values": {"formation energy": -3.779}, "volume_above_measured_percent": 2.4, "magnetic_order": "ferrimagnetic, undecided", "vCPU_hours": 17, "longest_run": "Our DFT code, B3LYP single point (40 atoms, 2×2×2 k-mesh, spin-polarised): 6.8 min on 32 vCPUs (AMD EPYC)"}, {"method": "HSE06", "program": "our DFT code", "values": {"formation energy": -3.556}, "volume_above_measured_percent": -0.2, "magnetic_order": "ferrimagnetic, undecided", "vCPU_hours": 16, "longest_run": "Our DFT code, HSE06 single point (40 atoms, 2×2×2 k-mesh, spin-polarised): 8.7 min on 32 vCPUs (Intel Xeon)"}, {"method": "HSE06+D3", "program": "our DFT code", "values": {"formation energy": -3.638}, "volume_above_measured_percent": -2.9, "magnetic_order": "ferrimagnetic, undecided", "vCPU_hours": 18, "longest_run": "Our DFT code, HSE06+D3 single point (40 atoms, 2×2×2 k-mesh, spin-polarised): 4.8 min on 32 vCPUs (AMD EPYC)"}, {"method": "HSEsol", "program": "our DFT code", "values": {"formation energy": -3.645}, "volume_above_measured_percent": -2.6, "magnetic_order": "ferrimagnetic, undecided", "vCPU_hours": 29, "longest_run": "Our DFT code, HSEsol relaxation (40 atoms, 2×2×2 k-mesh, spin-polarised, 7 steps): 16 min on 32 vCPUs (AMD EPYC)"}, {"method": "PBE0", "program": "our DFT code", "values": {"formation energy": -3.575}, "volume_above_measured_percent": -0.2, "magnetic_order": "ferrimagnetic, undecided", "vCPU_hours": 15, "longest_run": "Our DFT code, PBE0 single point (40 atoms, 2×2×2 k-mesh, spin-polarised): 5.2 min on 32 vCPUs (AMD EPYC)"}, {"method": "r²SCAN0", "program": "our DFT code", "values": {"formation energy": -3.735}, "volume_above_measured_percent": -0.7, "magnetic_order": "ferrimagnetic, undecided", "vCPU_hours": 15, "longest_run": "Our DFT code, r²SCAN0 single point (40 atoms, 2×2×2 k-mesh, spin-polarised): 4.3 min on 32 vCPUs (AMD EPYC)", "notes_on_the_results": {"notes": ["Its formation energy is from hcp Gd (space group P6_3/mmc, antiferromagnetic in the lowest state that our search found in r²SCAN0, unlike the real metal) and O₂ molecules."]}}, {"method": "r²SCANh", "program": "our DFT code", "values": {"formation energy": -3.726}, "volume_above_measured_percent": -0.5, "magnetic_order": "ferrimagnetic, undecided", "vCPU_hours": 14, "longest_run": "Our DFT code, r²SCANh single point (40 atoms, 2×2×2 k-mesh, spin-polarised): 5.5 min on 32 vCPUs (AMD EPYC)"}]}, "without_a_value": [{"methods": ["AM05 in VASP"], "why": "It ran, and gave no value of this that we count. Its report says: Elemental O couldn't be calculated in AM05, so there is no formation energy."}, {"methods": ["r²SCAN in ABINIT"], "why": "It gave no result. Our own script stopped ABINIT's run of band energies, because its log had been silent for 30 minutes. But ABINIT logs only the first k-point of such a run, so it was probably still working. That is listed as an error, though the stop was ours."}, {"methods": ["SCAN in VASP"], "why": "Our set-up doesn't run it."}, {"methods": ["revTPSS in VASP"], "why": "Our set-up doesn't run it."}, {"methods": ["MS2 in VASP"], "why": "Our set-up doesn't run it."}, {"methods": ["r²SCAN-L in VASP"], "why": "Our set-up doesn't run it."}, {"methods": ["OFR2 in VASP"], "why": "Our set-up doesn't run it."}]}